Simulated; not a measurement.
{"formula": "In3AlAs4", "space_group": "P-43m", "property": "a dopant's or impurity's charge states, levels and formation energy", "of": {"defect": "interstitial Na"}, "series": ["Guests between the atoms in In3AlAs4 (P-43m)", "Na between the atoms in different crystals"], "results": {"r²SCAN+rVV10": {"method": {"name": "r²SCAN+rVV10 supercell at one k-point, searched from several starting structures in PBEsol, corrected for its size, and set against HSE06's band edges, with the energies of the states that are stable or nearly so from a larger supercell of 96 atoms at four k-points", "program": "VASP 6.6.1 for the supercells and the alignment of the band edges, and our DFT code for the host's permittivities, gap in HSE06 and competing phases, with our own scripts for the search, the relaxations and the size correction", "known_error": "As it's run here, against 10 measured levels of interstitials (all in Si or Ge), this method was 0.08 eV off on average, or 7% of the gap (18% at worst), where guessing mid-gap is 27% off. Any that it didn't find in the gap (2) count as at its edge. That passed our mark. The tests of the method as it's run here weren't blind: the calculation, and our rules for which values count, were refined after results on those cases had been seen, though nothing was fitted to them. Formation energies were checked only for 8 interstitial 3d metals in Si, and were 0.43 eV (16%) from measured ones on average, and mostly too low.", "formation_energies": "They are VASP's, all raised by 0.02 eV, which is our DFT code's difference from it on single points at a charge of +1, each with its own elements. That is because VASP's PAW files here are lighter."}, "values": {"host_band_gap_in_HSE06_eV": 1.04, "stable_charges": [1, 0], "transition_levels": [{"charges": "+1/0", "rests_on": "a hydrogen-like model with r²SCAN's band mass", "above_valence_band_eV": 1.03, "below_conduction_band_eV": 0.0, "kind": "shallow donor"}], "formation_energy_with_fermi_level_at_valence_band_top_eV": {"+1": -0.16, "0": 0.87}, "formation_energy_with_fermi_level_in_mid_gap_eV": 0.35, "growth_for_these_energies": {"favours_the_defect": "most", "chemical_potentials_from_elements_at_0_K_eV": {"Na": -0.7}, "in_equilibrium_with": ["the phases into which the crystal would decompose, in its place", "solid NaIn₄ (structure by analogy)", "solid InAs from the Materials Project", "solid Na₃InAs₂ from the Materials Project"]}}, "bader_charges": {"method": "Bader's partition of r²SCAN+rVV10's density in our DFT code, on VASP's structures and spins, in units of e. They are usually much smaller than formal charges.", "by_the_cell's_charge": {"+1": {"guest": 0.8, "nearest_neighbours": [{"element": "In", "count": 6, "mean_charge": 0.8, "in_the_perfect_crystal": 0.84}, {"element": "As", "count": 4, "mean_charge": -1.2, "in_the_perfect_crystal": -1.15}]}}}, "second_code": {"method": "Our DFT code repeated the stable states in r²SCAN+rVV10 as single points on VASP's structures and spins, with its own PAW files and its own energies of the elements. It then searched each for a lower electronic state, with the spin free and the atoms held. The structures, the band edges, any change in a larger supercell and any hydrogen-like estimate are taken from the first calculation, so those aren't checked.", "formation_energy_from_the_elements_in_mid_gap": {"VASP_eV": -0.37, "dft_eV": -0.34, "difference_as_percent": 6.3}, "search_by_charge": {"+1": "It found no state more than 0.05 eV lower."}}}, "HSE06": {"method": {"name": "HSE06 supercell at one k-point, with the atoms relaxed from where r²SCAN+rVV10 left them after a search in PBEsol, and corrected for its size, with r²SCAN+rVV10's changes of energy in a larger supercell of 96 atoms at four k-points", "program": "Our DFT code, after the semilocal runs in VASP 6.6.1, with our own scripts for the search, the relaxations and the size correction", "known_error": "As it's run here, against 9 measured levels of interstitials (all in Si or Ge), this method was 0.13 eV off on average, or 12% of the gap (28% at worst), where guessing mid-gap is 26% off. Any that it didn't find in the gap (2) count as at its edge. That missed our pass mark, since it lacked over a fifth of the levels. It gave no value for 1 more. The tests of the method as it's run here weren't blind: the calculation, and our rules for which values count, were refined after results on those cases had been seen, though nothing was fitted to them."}, "values": {"host_band_gap_eV": 1.04, "stable_charges": [1, 0], "transition_levels": [{"charges": "+1/0", "rests_on": "a hydrogen-like model with r²SCAN's band mass", "above_valence_band_eV": 1.04, "below_conduction_band_eV": 0.0, "kind": "shallow donor"}]}}, "DD-RSH-CAM": {"method": {"name": "DD-RSH-CAM supercell at one k-point, with the atoms relaxed from where r²SCAN+rVV10 left them after a search in PBEsol, and corrected for its size, with r²SCAN+rVV10's changes of energy in a larger supercell of 96 atoms at four k-points", "program": "Our DFT code, after the semilocal runs in VASP 6.6.1, with our own scripts for the search, the relaxations and the size correction", "known_error": "As it's run here, against 9 measured levels of interstitials (all in Si or Ge), this method was 0.23 eV off on average, or 20% of the gap (54% at worst), and mostly too high, where guessing mid-gap is 26% off. Any that it didn't find in the gap (2) count as at its edge. That missed our pass mark, since it lacked over a fifth of the levels. It gave no value for 1 more. The tests of the method as it's run here weren't blind: the calculation, and our rules for which values count, were refined after results on those cases had been seen, though nothing was fitted to them."}, "values": {"host_band_gap_eV": 1.15, "stable_charges": [1, 0], "transition_levels": [{"charges": "+1/0", "rests_on": "a hydrogen-like model with r²SCAN's band mass", "above_valence_band_eV": 1.15, "below_conduction_band_eV": 0.0, "kind": "shallow donor"}]}}}, "agreement": "The functionals r²SCAN+rVV10, HSE06 and DD-RSH-CAM agree that this defect can turn positive (a donor level), and that it is stable at a charge of +1 and 0. A level counts here however deep it is, and needn't dope the crystal. The one level that can be compared is (+1/0): r²SCAN+rVV10, HSE06 and DD-RSH-CAM make it shallow by the same hydrogen-like model, and differ by 1% of the gap. These results aren't independent: the hybrids start from r²SCAN+rVV10's structures and spins, or from each other's, and try no other charge, and r²SCAN+rVV10 takes HSE06's band edges.", "formation_energy_from_the_elements_in_mid_gap": {"about": "The guest comes from its element at 0 K, and any atom that it replaces returns to its own, so no compound limits their chemical potentials. The Fermi level is in the middle of HSE06's gap, and each method has its own lowest charge there. The elements have r²SCAN's structures and magnetic orders in each method, but for weak moments and moves worth under 0.05 eV, and any change that r²SCAN found in a larger supercell is added in each. Unless it's noted otherwise, the r²SCAN and rev-vdW-DF2 values are VASP's, shifted by our DFT code's difference from it on single points in r²SCAN. The HSE06 value comes from the same code and supercells as its levels, with no dispersion forces. The rev-vdW-DF2 value comes from single points in VASP on r²SCAN's structures and spins, at each charge within 0.5 eV of the lowest in r²SCAN. HSE06's and rev-vdW-DF2's formation energies haven't been checked against measurements.", "r²SCAN+rVV10": {"program": "VASP, shifted towards our DFT code", "charge": 1, "energy_eV": -0.34}, "HSE06": {"program": "our DFT code", "charge": 1, "energy_eV": -0.12, "by_charge_with_fermi_level_at_valence_band_top_eV": {"+1": -0.64}}, "rev-vdW-DF2": {"program": "VASP, shifted towards our DFT code", "charge": 1, "energy_eV": -0.12}, "agreement": {"on_the_sign": "they agree", "spread_eV": 0.22, "spread_as_percent_of_the_mean_size": 114}}, "explaining_quantities": {"about": "These are for the first supercell, and the charges that came out stable, except those whose energy is only an estimate. Each functional relaxes from the last one's structure, and stops once it's predicted to gain under 8 meV more (16 in r²SCAN, after its first step), so distances may be a few hundredths of an Å off its own minimum, or still the last one's. One k-point can split bonds that should be equal, by as much as 6% for a soft centre in a narrow gap, and so a splitting of that size doesn't show a real distortion. A guest's move off its site may be false too. Orbitals are Kohn–Sham ones at the supercell's one k-point, which misses the band edges, and count from that functional's own valence-band top with no correction for the cell's charge, so they aren't transition levels. The nearest atoms needn't all be bonded.", "host_band_edges_on_r²SCAN+rVV10's_structure_with_the_mean_potentials_aligned": {"r²SCAN+rVV10": {"valence_band_top_eV": 0.0, "conduction_band_bottom_eV": 0.74}, "HSE06": {"valence_band_top_eV": -0.17, "conduction_band_bottom_eV": 0.87}}, "host_static_permittivity_in_r²SCAN_principal_values": [13.6, 13.6, 13.6], "r²SCAN+rVV10": {"moments_and_shares": "within VASP's atomic spheres", "by_charge": {"+1": {"no_atom_moved_in_this_functional": true, "nearest_atoms_Å": {"As": [2.72, 2.73, 2.73, 2.73], "In": [3.08, 3.09, 3.09, 3.09, 3.09, 3.09]}, "largest_move_of_a_host_atom_Å": 0.11, "the_cell's_moment_μB": 0, "highest_filled_orbital": {"eV": -0.52, "percent_on_the_guest": 0}, "lowest_empty_orbital": {"eV": 2.02, "percent_on_the_guest": 0}}}}, "HSE06": {"moments_and_shares": "Hirshfeld's and Voronoi's, in our DFT code", "by_charge": {"+1": {"no_atom_moved_in_this_functional": true, "nearest_atoms_Å": {"As": [2.72, 2.73, 2.73, 2.73], "In": [3.08, 3.09, 3.09, 3.09, 3.09, 3.09]}, "largest_move_of_a_host_atom_Å": 0.11, "the_cell's_moment_μB": 0, "highest_filled_orbital": {"eV": -0.57, "percent_on_the_guest": 0}, "lowest_empty_orbital": {"eV": 2.37, "percent_on_the_guest": 2}}}}, "DD-RSH-CAM": {"moments_and_shares": "Hirshfeld's and Voronoi's, in our DFT code", "by_charge": {"+1": {"no_atom_moved_in_this_functional": true, "nearest_atoms_Å": {"As": [2.72, 2.73, 2.73, 2.73], "In": [3.08, 3.09, 3.09, 3.09, 3.09, 3.09]}, "largest_move_of_a_host_atom_Å": 0.11, "the_cell's_moment_μB": 0, "highest_filled_orbital": {"eV": -0.55, "percent_on_the_guest": 0}, "lowest_empty_orbital": {"eV": 2.4, "percent_on_the_guest": 2}}}}}, "structure": {"host": {"relaxed_in": "r²SCAN+rVV10", "relaxed_by": "our DFT code", "cell": {"a": 5.973}, "sites": [["In", "3c", 0, 0.5, 0.5], ["Al", "1a", 0, 0, 0], ["As", "4e", 0.2392, 0.2392, 0.2392]], "starting_structure": "an ordered model of a disordered alloy, made by putting other elements into a structure from the Materials Project or the Crystallography Open Database and relaxing it with the learned potential PET-OMat"}, "defect_in_r²SCAN+rVV10": {"supercell_vectors_Å": [[-5.973, -5.973, 5.973], [-5.973, 5.973, 5.973], [-5.973, 0.0, -11.945]], "the_16_nearest_atoms_from_the_guest_by_charge_Å": {"+1": [["As", 1.57, -1.57, 1.57], ["As", -1.58, -1.57, -1.57], ["As", 1.57, 1.58, -1.58], ["As", -1.58, 1.58, 1.57], ["In", 0.0, -3.08, 0.0], ["In", 3.09, 0.01, 0.0], ["In", -0.01, 0.0, 3.09], ["In", -0.01, 0.0, -3.09], ["In", 0.0, 3.09, -0.01], ["In", -3.09, 0.01, 0.0], ["As", 4.44, -1.57, -1.56], ["As", 1.57, 1.57, 4.44], ["As", 1.57, 4.44, 1.57], ["As", -1.57, -4.44, 1.57], ["As", 1.56, -4.44, -1.57], ["As", -1.58, 1.58, -4.44]]}}}, "notes": {"on all the methods": ["Charges from +1 to −1 were calculated, in a supercell of 48 atoms whose images lie 10.3 Å apart. There, at one mean-value k-point, away from Γ, VASP relaxed 27 defect structures with PBEsol, and then, with r²SCAN+rVV10, the best at each charge that the defect held. A relaxation stops, often at its first step in the second functional, once it is predicted to gain under 4 meV more in the first or 8 meV in the second (16 after its first step), and that gain is counted. One that runs out of steps may have up to 50 meV left. The size correction (after Kumagai and Oba) uses a static permittivity of 13.6. Of the structures in PBEsol, 12 began from random places, at a charge of +1. Where PBEsol left other forms near the best there, the lowest few were relaxed in r²SCAN+rVV10 too. Last, two in PBEsol began from the best structure of a nearby charge. That stage found no clearly lower state that is counted.", "At a charge of +1, it has 4 As at 2.73 Å and 6 In at 3.09 Å.", "Only its likeliest places and some random ones were calculated, so a lower one may have been missed.", "A guest that takes a host atom's site, and leaves that atom between the others, can count as this defect too, but the search often misses such forms. The values aren't compared with those of the two as separate defects, which may cost less.", "Only the nearest neighbours are listed, so longer bonds may be left out.", "Every value leaves out spin–orbit coupling, which in r²SCAN+rVV10 narrows the host's gap by 0.10 eV (14%).", "The host was relaxed with its symmetry kept. On a coarser k-mesh that both codes took, VASP's gap with the supercell's PAW files differs from our DFT code's in HSE06 by −0.013 eV (−1.3%), and in DD-RSH-CAM by −0.074 eV (−6.4%). The conduction-band bottom is set by our DFT code's gap, so depths below it from VASP's cells would change by as much against VASP's own.", "DD-RSH-CAM's share of exact exchange comes from the electronic permittivity in r²SCAN, and wasn't made self-consistent. Fitted to the screening in the random-phase approximation on r²SCAN's bands, its inverse range is 1.17 Å⁻¹.", "The search can still miss a lower structure. In 91 settled defects of a random sample, twelve further random starting structures at each charge that they held lowered the least energy at some Fermi level by over 0.1 eV in 11, in r²SCAN's first supercell. The median of those falls was 0.4 eV (17% of the gap), and the largest 1.9 eV. Counting unstable charges too, 27 of 424 states fell by over 0.1 eV. This record's values include no such further random structures.", "To scale any error here, 0.1 eV is 9.6% of this crystal's gap in HSE06. The tests and other runs of ours that the methods' notes cite mostly used earlier builds of the programs."], "on r²SCAN+rVV10": ["Aligned by the mean electrostatic potential, HSE06's valence-band top lies 0.17 eV below r²SCAN+rVV10's, and its conduction-band bottom 0.13 eV above r²SCAN+rVV10's, whose gap is 0.74 eV with the supercell's settings. Unless it is said below, a deep level stays put while those edges move, so its depth changes by that edge's shift.", "With r²SCAN+rVV10, VASP also relaxed the states that are stable or nearly so in a larger supercell, of 96 atoms whose images lie 14.6 Å apart, and corrected them likewise. That changed their energies by −0.01 eV at +1. In that cell they and the perfect crystal were last relaxed with four k-points in place of one, which by itself changed their energies by up to 0.01 eV. The results include those changes, while the structures are the first cell's. Any other charge takes the change of the nearest one that was repeated. Counting from the valence-band top, the first cell alone gave (+1/0) shallow, under 0.01 eV from the conduction-band bottom by a hydrogen-like model.", "The level (+1/0) is shallow: no deeper state of its electron was found by a search that began in PBEsol, and a hydrogen-like model with a calculated band mass of 0.076 free-electron masses binds it by under 0.01 eV.", "These energies put the crystal 8 meV per atom above its competing phases of other formulas, which is within the functional's error, so it is taken as level with them, which narrows the chemical potentials' range or fixes them. From its element at 0 K, whatever else that would form, it costs 0.70 eV less.", "With the Fermi level at the valence-band top, the formation energy is 4.37 eV at a charge of −1. By these runs that charge is never stable, and in a larger cell the defect may not keep it.", "With the Fermi level less than 0.16 eV above the valence-band top its energy is below zero, so it would form until it had pushed the Fermi level back.", "The chemical potentials rest on energies at 0 K in r²SCAN+rVV10, by our DFT code, of the elements, the host and any competing phases, each relaxed within its symmetry and searched for lower magnetic states in small cells. Those phases were picked from lists of known and predicted crystals by earlier calculations and learned potentials' estimates, so one may have been missed. Unmeasured cells that seem to be only the host with a little of the guest weren't counted.", "The potentials depend on a compound of which our lists have no measured structure. If it isn't really so stable, the defect would usually cost less."], "on HSE06": ["Our DFT code then relaxed the perfect cell and four of the defect's structures in HSE06, on the same lattice but without dispersion forces. The perfect cell's atoms hardly moved. The valence-band top and the gap of 1.04 eV are HSE06's by our DFT code for the crystal's own cell, whose atoms were relaxed likewise, but on a k-mesh and with its symmetry kept. That hardly changed the gap.", "At each structure's end our DFT code searched for a lower electronic state, with the net spin free. The atoms were held in that search, so it can miss a state that is lower only once they have moved. For the states that count it found none more than 0.03 eV lower.", "With r²SCAN+rVV10, VASP also relaxed the states that are stable or nearly so in a larger supercell, of 96 atoms whose images lie 14.6 Å apart, and corrected them likewise. That changed their energies by −0.01 eV at +1. In that cell they and the perfect crystal were last relaxed with four k-points in place of one, which by itself changed their energies by up to 0.01 eV. HSE06 wasn't run in that cell, and its energies at those charges are given the same changes. Any other charge takes the change of the nearest one that was repeated.", "As the Fermi level rises through the gap, the defect's charge goes from +1 to 0. (+1/0) is shallow: no deeper state of its electron was found, and a hydrogen-like model with a calculated band mass of 0.076 free-electron masses binds it by under 0.01 eV. No negative state was found to be stable in the gap.", "Counting from the valence-band top, the study from r²SCAN+rVV10's energies, in the same gap, has (+1/0) shallow, under 0.01 eV from the conduction-band bottom by a hydrogen-like model.", "The defect's own relaxation in HSE06 gained 0.00 eV at +1, 0.01 eV at 0 and 0.01 eV at −1.", "These further numbers aren't settled. Another state at a charge of 0 isn't counted, since some of the charge is in a band. If it is counted, then by HSE06's own states, at +1, 0 and −1, (+1/0) lies 1.11 eV inside the conduction band. The energy of so spread an electron depends on the cell. At its one k-point, the perfect crystal's lowest empty level lies 1.42 eV above the conduction-band bottom, and the electron gains up to 0.10 eV by exchange with itself.", "A shallow level's depth isn't the hybrid's own, since the model takes the mass and permittivity that the study in r²SCAN used."], "on DD-RSH-CAM": ["Our DFT code then relaxed the perfect cell and four of the defect's structures in DD-RSH-CAM, on the same lattice but without dispersion forces. The perfect cell's atoms hardly moved. The valence-band top and the gap of 1.15 eV are DD-RSH-CAM's by our DFT code for the crystal's own cell, whose atoms were relaxed likewise, but on a k-mesh and with its symmetry kept. That hardly changed the gap. DD-RSH-CAM's share of exact exchange falls from 100% at short range to 9% at long range, which is the inverse of the crystal's electronic permittivity, and is half way between at 0.4 Å.", "At each structure's end our DFT code searched for a lower electronic state, with the net spin free. The atoms were held in that search, so it can miss a state that is lower only once they have moved. For the states that count it found none more than 0.03 eV lower.", "With r²SCAN+rVV10, VASP also relaxed the states that are stable or nearly so in a larger supercell, of 96 atoms whose images lie 14.6 Å apart, and corrected them likewise. That changed their energies by −0.01 eV at +1. In that cell they and the perfect crystal were last relaxed with four k-points in place of one, which by itself changed their energies by up to 0.01 eV. DD-RSH-CAM wasn't run in that cell, and its energies at those charges are given the same changes. Any other charge takes the change of the nearest one that was repeated.", "As the Fermi level rises through the gap, the defect's charge goes from +1 to 0. (+1/0) is shallow: no deeper state of its electron was found, and a hydrogen-like model with a calculated band mass of 0.076 free-electron masses binds it by under 0.01 eV. No negative state was found to be stable in the gap.", "Counting from the valence-band top, the study from r²SCAN+rVV10's energies, in HSE06's gap of 1.0 eV, has (+1/0) shallow, under 0.01 eV from the conduction-band bottom by a hydrogen-like model.", "The defect's own relaxation in DD-RSH-CAM gained 0.00 eV at +1, 0.01 eV at 0 and 0.00 eV at −1.", "These further numbers aren't settled. Another state at a charge of 0 isn't counted, since some of the charge is in a band. If it is counted, then by DD-RSH-CAM's own states, at +1, 0 and −1, (+1/0) lies 0.97 eV inside the conduction band. The energy of so spread an electron depends on the cell. At its one k-point, the perfect crystal's lowest empty level lies 1.33 eV above the conduction-band bottom, and the electron gains up to 0.16 eV by exchange with itself.", "A shallow level's depth isn't the hybrid's own, since the model takes the mass and permittivity that the study in r²SCAN used."]}, "run_times": ["HSE06 single point, with a search for lower states, in our DFT code (48 atoms): 203 s on 8 vCPUs (Intel Xeon).", "HSE06 relaxation, with a search for lower states, in our DFT code, 5 runs (48 to 49 atoms): 181 to 494 s each on 8 vCPUs (AMD EPYC, Intel Xeon).", "HSE06 band edges of the host in our DFT code (8 atoms): 7 s on 16 vCPUs (AMD EPYC).", "HSE06 relaxation of the host's own cell in our DFT code (8 atoms): 22 s on 8 vCPUs (Intel Xeon).", "HSE06 band edges of the host in our DFT code (8 atoms): 18 s on 8 vCPUs (AMD EPYC).", "DD-RSH-CAM single point, with a search for lower states, in our DFT code (48 atoms): 281 s on 8 vCPUs (AMD EPYC).", "DD-RSH-CAM relaxation, with a search for lower states, in our DFT code, 5 runs (48 to 49 atoms): 147 to 1,186 s each on 8 vCPUs (Intel Xeon).", "DD-RSH-CAM band edges of the host in our DFT code (8 atoms): 8 s on 16 vCPUs (AMD EPYC).", "DD-RSH-CAM relaxation of the host's own cell in our DFT code (8 atoms): 57 s on 8 vCPUs (Intel Xeon).", "DD-RSH-CAM band edges of the host in our DFT code (8 atoms): 63 s on 8 vCPUs (Intel Xeon).", "HSE06 single point of a reference in our DFT code (1 atoms): 14 s on 8 vCPUs (AMD EPYC).", "r²SCAN+rVV10 single point, with a search for lower states, in our DFT code, 2 runs (48 to 49 atoms): 32 to 111 s each on 8 vCPUs (AMD EPYC, Intel Xeon).", "r²SCAN+rVV10 single point of a reference in our DFT code (1 atoms): 3 s on 8 vCPUs (AMD EPYC)."]}